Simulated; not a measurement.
{"formula": "YTiBO5", "space_group": "C2/c", "property": "infrared spectrum", "method": {"name": "r²SCAN, from the harmonic vibrations at Γ and the Born charges", "program": "dft", "known_error": "In our tests of r²SCAN on 200 measured infrared and Raman lines of 41 crystals, half of the frequencies were within 1.6% and nine in ten within 7%, soft ones worst, but no intensity was compared with a measurement."}, "notes": ["By symmetry, the optical modes are 9Ag + 12Bg, seen in Raman spectra alone; and 11Au + 13Bu, seen in infrared spectra alone.", "Only a few kinds of bond are examined in naming a mode's motion, so it may also stretch others.", "The lines are at their harmonic, transverse frequencies, and a negative one is imaginary. Stability away from Γ wasn't calculated. Intensities are areas, averaged over directions and for a mole of the formula as it's written. A relative one has the largest as 100, and is null where symmetry forbids the line. Brackets give the direction of the field that is absorbed. Only the main shares of the kinetic energy are given.", "The remaining notes are on the crystal's structure and ground state.", "In a wide-gap oxide of Ti, V, Nb, Ta, Mo or W, the gap in r²SCAN is typically 0 to 15% below the measured edge of absorption, by our tests."], "caution": "Some of these results are doubtful; see the notes after them.", "values": {"infrared_active_lines": 24, "strongest_line_cm-1": null, "as_calculated_for_the_unstable_structure": {"strongest_line_cm-1": 593, "its_intensity_km_per_mol": 2110, "total_intensity_km_per_mol": 12766, "highest_polar_longitudinal_frequency_cm-1": 1009, "lines": [{"frequency_cm-1": -85, "symmetry": "Bu (⊥ b)", "relative_intensity": 12, "raman_active": false, "kinetic_energy": "Y 51%, O 27%, Ti 20%"}, {"frequency_cm-1": -60, "symmetry": "Bg", "relative_intensity": null, "raman_active": true, "kinetic_energy": "Y 87%"}, {"frequency_cm-1": 142, "symmetry": "Bu (⊥ b)", "relative_intensity": 38, "raman_active": false, "kinetic_energy": "O 56%, Y 24%, Ti 19%"}, {"frequency_cm-1": 162, "symmetry": "Au (∥ b)", "relative_intensity": 3, "raman_active": false, "kinetic_energy": "Ti 62%, O 21%, Y 15%"}, {"frequency_cm-1": 166, "symmetry": "Bg", "relative_intensity": null, "raman_active": true, "kinetic_energy": "O 84%"}, {"frequency_cm-1": 174, "symmetry": "Bu (⊥ b)", "relative_intensity": 18, "raman_active": false, "kinetic_energy": "Ti 62%, O 29%"}, {"frequency_cm-1": 177, "symmetry": "Ag", "relative_intensity": null, "raman_active": true, "kinetic_energy": "Y 66%, O 30%"}, {"frequency_cm-1": 208, "symmetry": "Bg", "relative_intensity": null, "raman_active": true, "kinetic_energy": "Y 91%"}, {"frequency_cm-1": 254, "symmetry": "Bu (⊥ b)", "relative_intensity": 37, "raman_active": false, "kinetic_energy": "Ti 56%, O 34%"}, {"frequency_cm-1": 257, "symmetry": "Bg", "relative_intensity": null, "raman_active": true, "kinetic_energy": "O 94%", "motion": "turns BO₄ groups"}, {"frequency_cm-1": 257, "symmetry": "Au (∥ b)", "relative_intensity": 5, "raman_active": false, "kinetic_energy": "O 78%, Ti 16%", "motion": "turns BO₄ groups"}, {"frequency_cm-1": 269, "symmetry": "Bu (⊥ b)", "relative_intensity": 34, "raman_active": false, "kinetic_energy": "O 74%, Ti 24%", "motion": "turns BO₄ groups"}, {"frequency_cm-1": 291, "symmetry": "Bu (⊥ b)", "relative_intensity": 32, "raman_active": false, "kinetic_energy": "Ti 52%, O 33%"}, {"frequency_cm-1": 314, "symmetry": "Au (∥ b)", "relative_intensity": 42, "raman_active": false, "kinetic_energy": "Ti 71%, O 29%", "motion": "stretches Ti–O"}, {"frequency_cm-1": 317, "symmetry": "Bu (⊥ b)", "relative_intensity": 27, "raman_active": false, "kinetic_energy": "O 67%, Y 20%"}, {"frequency_cm-1": 330, "symmetry": "Ag", "relative_intensity": null, "raman_active": true, "kinetic_energy": "O 71%, Y 29%"}, {"frequency_cm-1": 340, "symmetry": "Au (∥ b)", "relative_intensity": 48, "raman_active": false, "kinetic_energy": "O 42%, Y 31%, Ti 26%"}, {"frequency_cm-1": 363, "symmetry": "Bg", "relative_intensity": null, "raman_active": true, "kinetic_energy": "O 96%", "motion": "turns BO₄ groups"}, {"frequency_cm-1": 366, "symmetry": "Bg", "relative_intensity": null, "raman_active": true, "kinetic_energy": "O 88%"}, {"frequency_cm-1": 392, "symmetry": "Ag", "relative_intensity": null, "raman_active": true, "kinetic_energy": "O 93%"}, {"frequency_cm-1": 401, "symmetry": "Bu (⊥ b)", "relative_intensity": 3, "raman_active": false, "kinetic_energy": "O 93%", "motion": "turns BO₄ groups"}, {"frequency_cm-1": 408, "symmetry": "Bg", "relative_intensity": null, "raman_active": true, "kinetic_energy": "O 83%", "motion": "shifts BO₄ groups"}, {"frequency_cm-1": 423, "symmetry": "Au (∥ b)", "relative_intensity": 0, "raman_active": false, "kinetic_energy": "O 68%, Ti 25%"}, {"frequency_cm-1": 456, "symmetry": "Ag", "relative_intensity": null, "raman_active": true, "kinetic_energy": "O 99%", "motion": "bends BO₄ groups"}, {"frequency_cm-1": 466, "symmetry": "Au (∥ b)", "relative_intensity": 15, "raman_active": false, "kinetic_energy": "O 85%, Ti 15%", "motion": "bends BO₄ groups"}, {"frequency_cm-1": 477, "symmetry": "Ag", "relative_intensity": null, "raman_active": true, "kinetic_energy": "O 99%", "motion": "bends BO₄ groups"}, {"frequency_cm-1": 513, "symmetry": "Au (∥ b)", "relative_intensity": 3, "raman_active": false, "kinetic_energy": "O 94%", "motion": "bends BO₄ groups"}, {"frequency_cm-1": 542, "symmetry": "Bu (⊥ b)", "relative_intensity": 18, "raman_active": false, "kinetic_energy": "O 99%", "motion": "bends BO₄ groups"}, {"frequency_cm-1": 562, "symmetry": "Ag", "relative_intensity": null, "raman_active": true, "kinetic_energy": "O 98%"}, {"frequency_cm-1": 584, "symmetry": "Bg", "relative_intensity": null, "raman_active": true, "kinetic_energy": "O 100%", "motion": "bends BO₄ groups"}, {"frequency_cm-1": 593, "symmetry": "Bu (⊥ b)", "relative_intensity": 100, "raman_active": false, "kinetic_energy": "O 93%", "motion": "stretches Ti–O"}, {"frequency_cm-1": 611, "symmetry": "Au (∥ b)", "relative_intensity": 2, "raman_active": false, "kinetic_energy": "O 99%", "motion": "bends BO₄ groups"}, {"frequency_cm-1": 637, "symmetry": "Bg", "relative_intensity": null, "raman_active": true, "kinetic_energy": "O 97%", "motion": "bends BO₄ groups"}, {"frequency_cm-1": 644, "symmetry": "Bu (⊥ b)", "relative_intensity": 3, "raman_active": false, "kinetic_energy": "O 96%", "motion": "bends BO₄ groups"}, {"frequency_cm-1": 664, "symmetry": "Au (∥ b)", "relative_intensity": 14, "raman_active": false, "kinetic_energy": "Ti 54%, O 44%", "motion": "stretches Ti–O"}, {"frequency_cm-1": 679, "symmetry": "Ag", "relative_intensity": null, "raman_active": true, "kinetic_energy": "O 100%", "motion": "bends BO₄ groups"}, {"frequency_cm-1": 758, "symmetry": "Bu (⊥ b)", "relative_intensity": 54, "raman_active": false, "kinetic_energy": "B 83%", "motion": "stretches B–O antisymmetrically"}, {"frequency_cm-1": 784, "symmetry": "Bg", "relative_intensity": null, "raman_active": true, "kinetic_energy": "B 60%, O 39%"}, {"frequency_cm-1": 808, "symmetry": "Ag", "relative_intensity": null, "raman_active": true, "kinetic_energy": "B 67%, O 33%", "motion": "stretches B–O antisymmetrically"}, {"frequency_cm-1": 810, "symmetry": "Au (∥ b)", "relative_intensity": 29, "raman_active": false, "kinetic_energy": "B 51%, O 46%", "motion": "stretches B–O"}, {"frequency_cm-1": 827, "symmetry": "Bg", "relative_intensity": null, "raman_active": true, "kinetic_energy": "B 66%, O 33%", "motion": "stretches B–O antisymmetrically"}, {"frequency_cm-1": 836, "symmetry": "Bu (⊥ b)", "relative_intensity": 41, "raman_active": false, "kinetic_energy": "B 83%", "motion": "stretches B–O antisymmetrically"}, {"frequency_cm-1": 841, "symmetry": "Au (∥ b)", "relative_intensity": 27, "raman_active": false, "kinetic_energy": "O 60%, B 37%", "motion": "stretches B–O"}, {"frequency_cm-1": 850, "symmetry": "Ag", "relative_intensity": null, "raman_active": true, "kinetic_energy": "O 78%, B 22%", "motion": "stretches B–O"}, {"frequency_cm-1": 968, "symmetry": "Bg", "relative_intensity": null, "raman_active": true, "kinetic_energy": "O 65%, B 34%", "motion": "stretches Ti–O"}]}}, "structure": {"cell": {"a": 6.247, "b": 8.375, "c": 6.775, "beta": 112.21}, "sites": [["Y", "4e", 0, 0.3424, 0.25], ["Ti", "4a", 0, 0, 0], ["B", "4e", 0, 0.6815, 0.25], ["O", "4e", 0, 0.0827, 0.25], ["O", "8f", 0.1044, 0.2181, 0.6277], ["O", "8f", 0.1717, 0.4279, 0.909]], "relaxed_in": "r²SCAN", "starting_structure": "a calculated one from the Alexandria database"}, "ground_state": {"method": "r²SCAN", "program": "dft", "energy_above_hull_meV_per_atom": 79, "magnetic_order": "none"}, "notes_on_the_results": {"notes": ["No line or strength counts as a value, since the structure is unstable.", "The Born charges, as means over directions and each element's atoms, are 3.83 for Y, 6.00 for Ti, 3.05 for B and −2.58 for O. A line's dipole needn't follow from the mean Born charges, since their principal values run from 4.71 to 7.83 for Ti and from −5.87 to −1.14 for O.", "An imaginary frequency means that in r²SCAN the crystal would distort along that vibration. Moving the atoms along the vibration at 85i cm⁻¹ would lower the space group to Cc."]}, "run_times": {"this_property": ["r²SCAN DFPT Γ-point phonons, permittivity and Born charges with their ground state (16 atoms, 63 k-points, further k-points of its own for the field's response): 45 s on 16 vCPUs (Intel Xeon)."]}}